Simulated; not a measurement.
{"formula": "Nb3O2Cl5", "space_group": "Pnnm", "property": "spin–orbit splittings at the band edges", "method": {"name": "r²SCAN with spin–orbit coupling", "program": "dft", "known_error": "In our tests on 11 semiconductors with no atom heavier than tellurium, r²SCAN's split-off energies were typically 5% under the measured ones (in Carrier and Wei, arXiv:cond-mat/0403409), while its gaps are usually too narrow, and its spin splittings have had only one test against measurement (Sakano et al., arXiv:1205.3005)."}, "notes": ["The bands, and so the gap, were made self-consistent with spin–orbit coupling, with no atom moved.", "The crystal has an inversion, which with time reversal keeps every level twofold, so no band's spins are split.", "Coordinates of k are in the reciprocal axes of the conventional cell."], "structure": {"cell": {"a": 8.091, "b": 14.679, "c": 6.728}, "sites": [["Nb", "4g", 0.027, 0.136, 0], ["Nb", "8h", 0.2388, 0.2399, 0.2104], ["O", "8h", 0.0098, 0.7738, 0.2204], ["Cl", "4e", 0, 0, 0.2385], ["Cl", "4g", 0.2094, 0.3725, 0], ["Cl", "4g", 0.2277, 0.6305, 0], ["Cl", "4g", 0.2946, 0.8578, 0], ["Cl", "4g", 0.3273, 0.1123, 0]], "relaxed_in": "r²SCAN", "starting_structure": "a measured one from the Crystallography Open Database"}, "values": {"r²SCAN_gap_without_the_coupling_eV": 1.08, "r²SCAN_gap_with_the_coupling_eV": 1.08, "valence_top_at": "near k = (0.25, 0, 0)", "conduction_bottom_at": "Γ", "valence_spin_splitting_meV": 0, "valence_spin_splitting_coefficient_α_eV_Å": 0, "conduction_spin_splitting_meV": 0, "conduction_spin_splitting_coefficient_α_eV_Å": 0}, "ground_state": {"method": "r²SCAN", "program": "dft", "energy_above_hull_meV_per_atom": 0, "magnetic_order": "none"}, "notes_on_the_results": {"notes": ["Without the coupling, neither edge is a threefold level that lies clear of the other bands, so no split-off energy is given.", "The remaining notes are on the crystal's structure and ground state.", "At its size, the gap in r²SCAN is typically 20 to 40% too narrow, by our tests, and can be under half the real one."]}, "run_times": {"this_property": ["r²SCAN+SOC single point with band energies (40 atoms, 18 k-points, with a search for the band edges over many further k-points): 56 s on 16 vCPUs (AMD EPYC)."]}}